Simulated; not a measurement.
{"formula": "BaCu3", "space_group": "R-3m", "property": "relaxed structure and formation energy", "method": {"name": "r²SCAN", "program": "dft", "known_error": "On alloys and other crystals with few anions or none in our tests, it missed measured formation enthalpies by 0.05 eV per atom and volumes by 1.5% on average. Its competing phases and elements may have used any of our builds. Put on one zero, their energies agreed within 0.13 meV per atom in nine of ten, but about one magnetic run in fifty ended in another state."}, "notes": ["A learned potential took the relaxation's first steps, and DFT finished it. No distortion of lower symmetry was looked for, except any that an order of spins or orbitals brings, so the crystal may be unstable against one.", "The hull is built from a list of measured and predicted phases of these elements, in the same method. Most of those were relaxed by a learned potential and then loosely by DFT, which in a few left the potential's cell as it was.", "In our tests the cohesive energies of 22 transition metals missed by 0.4 eV per atom on average, and a compound carries its elements' errors in proportion.", "The states at the Fermi level are averaged over about 0.1 eV.", "A label such as Cu1 counts that element's sites, in the structure's order.", "The formation energy is relative to bcc Ba and fcc Cu.", "Our list of phases has no other structure of this formula, so none was compared."], "structure": {"cell": {"a": 4.234, "c": 16.499}, "sites": [["Ba", "3a", 0, 0, 0], ["Cu", "3b", 0, 0, 0.5], ["Cu", "6c", 0, 0, 0.1867]], "relaxed_in": "r²SCAN", "before_relaxation": {"source": "a calculated one from the Alexandria database", "space_group": "R-3m", "cell": {"a": 4.29, "c": 16.564}, "sites": [["Ba", "3a", 0, 0, 0], ["Cu", "3b", 0, 0, 0.5], ["Cu", "6c", 0, 0, 0.1883]]}}, "values": {"formation_energy_eV_per_atom": -0.028, "energy_above_hull_meV_per_atom": 0, "cohesive_energy_eV_per_atom": 3.46, "band_gap_eV": 0.0, "states_at_fermi_level_per_eV_per_atom": 0.41, "unenhanced_sommerfeld_coefficient_mJ_per_K2_per_mol_of_atoms": 0.96, "density_g_per_cm3": 6.38, "volume_Å3_per_atom": 21.35, "magnetic_order": "none", "dimensions_of_bonding": 3, "is_polar": false, "nearest_neighbours_Å": {"Cu–Cu": 2.47, "Ba–Cu": 3.08}, "neighbours": {"Ba": "14 Cu (2 at 3.08, 6 at 3.44 and 6 at 3.68 Å)", "Cu1": "6 Cu at 2.47 Å and 6 Ba at 3.68 Å [icosahedron]", "Cu2": "6 Cu (3 at 2.47 and 3 at 2.53 Å) and 4 Ba (1 at 3.08 and 3 at 3.44 Å)"}, "lowest_mixture_of_other_formulas": [{"formula": "BaCu13", "space_group": "Fm-3c", "share_of_atoms": 0.583, "formation_energy_eV_per_atom": -0.011, "structure_is_from": "the Materials Project"}, {"formula": "BaCu", "space_group": "P6_3/mmc", "share_of_atoms": 0.417, "formation_energy_eV_per_atom": -0.039, "structure_is_from": "the Materials Project"}], "energy_above_that_mixture_meV_per_atom": -5}, "notes_on_the_results": {"notes": ["The relaxed crystal is itself among the listed phases, one from Alexandria.", "No lower state came from starting with parallel spins."]}, "run_times": {"relaxation_and_ground_state": ["The learned potential PET-MAD, first guess at the structure, which DFT may not use (4 atoms): 15 s on 4 vCPUs (AMD EPYC).", "r²SCAN single point, 4 runs (4 atoms): from 7 s (108 k-points, spin-polarised) to 11 s (500 k-points, spin-polarised, light settings) on 4 vCPUs (AMD EPYC), summing to 36 s.", "r²SCAN relaxation (4 atoms, 500 k-points, 4 steps): 13 s on 4 vCPUs (AMD EPYC).", "r²SCAN relaxation (4 atoms, 2,560 k-points, 5 steps): 15 s on 16 vCPUs (AMD EPYC).", "r²SCAN single point with band energies (4 atoms, 675 k-points, bands at 264 k-points): 19 s on 4 vCPUs (AMD EPYC).", "Together these used 9.5 vCPU-minutes."]}}